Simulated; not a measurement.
{"formula": "Ga5As3Se3", "space_group": "Pmm2", "property": "point defect", "of": {"defect": "Se on Ga's site", "site": ["Ga", "2h", 0.5, 0.1695, 0.5033]}, "method": {"name": "r²SCAN+rVV10 supercell at one k-point, searched from several starting structures in PBEsol, corrected for its size, and set against HSE06's band edges", "program": "VASP 6.6.1, with our DFT code for the band edges and the permittivity, and pydefect 0.10.1 for the correction"}, "notes": ["Charges from +3 to −3 were calculated, in a supercell of 55 atoms whose images lie 9.7 Å apart. There, at one mean-value k-point, away from Γ, VASP relaxed 31 defect structures with PBEsol, and then, with r²SCAN+rVV10, the best at each charge that the defect held. A relaxation stops, often at its first step in the second functional, once it is predicted to gain under 4 meV more in the first or 8 meV in the second, and that gain is counted. One that runs out of steps may have up to 50 meV left. The size correction (after Kumagai and Oba) uses a static permittivity of 11.1 to 12.8 by axis. Of three sites it is on the one that is lowest at a charge of +3, by 0.05 and 0.36 eV in PBEsol. Its other charges were started only there, and on another site its levels may differ."], "caution": "Some of these results are doubtful; see the notes after them.", "structure": {"cell": {"a": 3.932, "b": 11.768, "c": 5.62}, "sites": [["Ga", "1a", 0, 0, 0], ["Ga", "2g", 0, 0.3419, 0.0079], ["Ga", "2h", 0.5, 0.1695, 0.5033], ["As", "1c", 0.5, 0, 0.2541], ["As", "2g", 0, 0.1718, 0.7573], ["Se", "1b", 0, 0.5, 0.7553], ["Se", "2h", 0.5, 0.3454, 0.2768]], "relaxed_in": "r²SCAN+rVV10", "starting_structure": "a calculated one, made by putting other elements into a structure from the Materials Project or the Crystallography Open Database and relaxing it with the learned potential PET-OMat"}, "values": {"host_band_gap_eV": 1.47, "stable_charges": [1, 0, -1], "transition_levels": [{"charges": "+1/0", "above_valence_band_eV": 0.46, "below_conduction_band_eV": 1.01}, {"charges": "0/-1", "above_valence_band_eV": 0.56, "below_conduction_band_eV": 0.9}], "formation_energy_with_fermi_level_at_valence_band_top_eV": {"+3": null, "+1": 2.36, "0": 2.82, "-1": 3.38, "-2": 5.02, "-3": 6.59}, "formation_energy_with_fermi_level_in_mid_gap_eV": 2.65, "growth_for_these_energies": {"favours_the_defect": "most", "chemical_potentials_from_elements_at_0_K_eV": {"Se": -0.57, "Ga": -0.88}, "in_equilibrium_with": ["the phases into which the crystal would decompose, in its place", "elemental As", "solid GaAs from the Materials Project", "solid Ga₂Se₃ from the Materials Project"]}, "opposite_growth": {"chemical_potentials_from_elements_at_0_K_eV": {"Se": -0.77, "Ga": -0.59}, "in_equilibrium_with": ["the phases into which the crystal would decompose, in its place", "solid Ga₂Se₃ from the Materials Project", "solid GaSe from the Materials Project"], "adds_to_formation_energy_eV": 0.49}, "unpaired_electrons": {"+1": 0, "0": 1, "-1": 0}, "capture_of_a_carrier": {"charge_before": 0, "captures": "electron", "zero_phonon_line_eV": 0.9, "relaxation_energy_eV": 0.54, "mean_phonon_energy_meV": 18, "huang_rhys_factor": null, "classical_barrier_to_nonradiative_capture_eV": 0.06, "emission_peak_if_radiative_eV": null, "emission_width_at_300_K_eV": null}}, "ground_state": {"method": "r²SCAN+rVV10", "program": "our DFT code", "energy_above_hull_meV_per_atom": 7, "magnetic_order": "none"}, "notes_on_the_results": {"notes": ["Aligned by the mean electrostatic potential, HSE06's valence-band top lies 0.28 eV below r²SCAN+rVV10's, and its conduction-band bottom 0.26 eV above r²SCAN+rVV10's, whose gap is 0.93 eV with the supercell's settings. Unless it is said below, a deep level stays put while those edges move, so its depth changes by that edge's shift.", "At a charge of +1, it has 3 As at 2.52 to 2.59 Å and 1 Se at 2.86 Å, where Ga had 3 As at 2.43 Å and 1 Se at 2.43 Å. At a charge of 0, with one unpaired electron and 75% of the atoms' spin on one As and one Se, it has 3 As at 2.48 to 2.95 Å and 1 Se at 2.79 Å, where Ga had 3 As at 2.43 Å and 1 Se at 2.43 Å, and lies 0.5 Å off the site. At a charge of −1, it has 2 As at 2.44 Å and 1 Se at 2.83 Å, where Ga had 3 As at 2.43 Å and 1 Se at 2.43 Å (of which 1 As is now 3.24 Å away), and lies 1.0 Å off the site.", "At a charge of −3 it or the atoms near it can rearrange, but the best such structure that was found misses being stable by 0.27 eV where it comes nearest: it has 2 As at 2.43 to 2.72 Å and 1 Ga at 2.48 Å, where Ga had 3 As at 2.43 Å and 1 Se at 2.43 Å (of which 1 As is now 3.33 Å away and 1 Se is now 3.32 Å away), and lies 1.5 Å off the site, and one As atom has moved 1.1 Å away from the defect's site.", "These energies put the crystal 7 meV per atom above its competing phases of other formulas, which is within the functional's error, so it is taken as level with them, which narrows the chemical potentials' range or fixes them.", "At a charge of 0 the defect can capture an electron from the conduction-band bottom, which frees 0.90 eV. The atoms then move, by 14.5 amu^½ Å in mass-weighted distance, and give 0.54 eV to phonons, so the emission peaks at 0.36 eV. Of that relaxation, 0.04 eV is the correction for the cell's size, mostly for the ions' polarisation beyond it. The motion and its forces are only those within the cell. By the forces that set off that motion, the phonons' mean energy is 18 meV, and so the Huang–Rhys factor is 30. That makes the band 0.23 eV wide at half its height in the cold, and 0.40 eV at 300 K. The two states' parabolas cross 0.06 eV up, which is the classical barrier to capture without light. Any error in HSE06's gap passes into these energies. Stiff modes rule the phonons' mean energy, and far softer ones the atoms' motion, so that Huang–Rhys factor can't be trusted. By these energies so much of what the capture frees goes to phonons that it would hardly give light, so its peak and width are only for information. In our tests in GaN, this method's emission peaks were 0.15 to 0.9 eV too low.", "Where this defect's charge is +3, an atom has left its site, or a carrier lies some way off, so the defect has no clear centre. The size correction's point charge is then put at whichever of several places, among the defect's parts, makes the correction largest. One point charge describes so extended a defect only roughly, so that energy and its levels are less sure.", "The charge 0 is stable by only 0.05 eV, which is within this method's error, so it may not be stable at all. Only the nearest neighbours are listed, so longer bonds may be left out.", "At one or more charges, the potentials at the distant atoms, on which the correction for the supercell's size is aligned, disagree among themselves. So that correction is unusually uncertain there, and the values that it's likeliest to spoil aren't given.", "The remaining notes are on the crystal's structure and ground state.", "At its size, the gap in r²SCAN+rVV10 is typically 20 to 40% too narrow, by our tests, and can be under half the real one."], "on_the_method": {"known_error": "This sort of defect wasn't checked systematically, but donors' levels deeper than 0.1 eV were 0.4 eV from measured ones on average, and anion vacancies' 0.6 eV; formation energies were 0.5 eV off for Schottky and Frenkel pairs, nearly all in halides, and a like calculation of neutral oxygen vacancies was 0.8 eV off."}}, "run_times": {"this_property": ["Our DFT code, r²SCAN single point, 2 runs (11 atoms): 19 s (32 k-points) and 36 s (140 k-points) on 4 vCPUs (AMD EPYC).", "Our DFT code, r²SCAN single point with band energies (11 atoms, 100 k-points, bands at 118 k-points): 21 s on 16 vCPUs (AMD EPYC).", "Our DFT code, r²SCAN single point with band energies (11 atoms, 100 k-points, bands at 26 k-points): 25 s on 4 vCPUs (AMD EPYC).", "Our DFT code, HSE06 single point with band energies (11 atoms, 64 k-points, bands at 1 k-point): 3.2 min on 16 vCPUs (Intel Xeon).", "Our DFT code, r²SCAN single point with band energies (11 atoms, 72 k-points, bands at 4 k-points): 24 s on 4 vCPUs (Intel Xeon).", "Our DFT code, r²SCAN DFPT Γ-point phonons, permittivity and Born charges with their ground state (11 atoms, 100 k-points, further k-points of its own for the field's response): 3.0 min on 16 vCPUs (Intel Xeon).", "pydefect, finite-size charge corrections, 40 runs: 1 to 3 s each on 4 vCPUs, summing to 74 s.", "Its runs, timed or not, include those on the perfect crystal, and any on an element, but not those behind its hull of competing phases."]}}